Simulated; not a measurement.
{"formula": "CrSbO2F6", "space_group": "P-1", "property": "magnetic ordering temperature, exchange couplings and magnons", "method": {"name": "r²SCAN+U+rVV10 (U = 1 eV on Cr) fit to collinear orders' energies, with a classical Monte Carlo", "program": "The DFT code and UppASD 6.0.2", "known_error": "On oxides and fluorides with a U it was mostly too low, and came within a quarter of the measured ordering temperature for 7 of 9 in our first test but only 1 of 11 in a second, where it gave 0.1 to 2 times the measured one, and it was far too high for a ferromagnetic iodide."}, "notes": ["The couplings are from the energies of collinear orders, with the relaxed crystal held. 18 runs were made, in cells of up to 40 atoms. The k-meshes have 18 to 36 points.", "The magnons are from linear spin-wave theory without anisotropy.", "The Curie–Weiss temperature is much rougher than an ordering temperature, and can have the wrong sign where couplings compete.", "A coupling's neighbours are the number of such pairs that an atom of its first site has, on average.", "With the same couplings, quantum spins S would have mean-field and Curie–Weiss temperatures (S + 1)/S times as large as these classical ones.", "With a U the couplings and magnons may still be too strong. Classical spins order too low, which can hide that in the temperature.", "The values leave out spin–orbit coupling.", "The remaining notes are on the crystal's structure and ground state.", "In our tests on five chlorides and bromides, the gap in r²SCAN with a U was up to 1.5 eV too narrow. We have tested no fluoride, whose gap may be several eV too narrow.", "r²SCAN+U+rVV10 can choose the wrong magnetic order, or give one to a crystal that really has none."], "values": {"neel_temperature_K": 4.2, "mean_field_temperature_K": 42, "curie_weiss_temperature_K": -37, "model_keeps_the_order": true, "magnon_bandwidth_meV": 13, "fastest_magnon_speed_km_per_s": 4.7, "slowest_magnon_speed_km_per_s": 0.92, "mean_spins_with_what_they_induce_μB": {"Cr": 1.0}, "chief_couplings": [{"pair": "Cr–Cr", "distance_Å": 4.69, "neighbours": 1, "spins": "opposed", "J_meV": -0.4}, {"pair": "Cr–Cr", "distance_Å": 4.91, "neighbours": 1, "spins": "opposed", "J_meV": -9.9}, {"pair": "Cr–Cr", "distance_Å": 5.23, "neighbours": 1, "spins": "parallel", "J_meV": 0.1}, {"pair": "Cr–Cr", "distance_Å": 5.3, "neighbours": 1, "spins": "parallel", "J_meV": 0.6}, {"pair": "Cr–Cr", "distance_Å": 5.66, "neighbours": 2, "spins": "opposed", "J_meV": 0.03}]}, "structure": {"cell": {"a": 5.655, "b": 6.655, "c": 7.168, "alpha": 87.35, "beta": 68.89, "gamma": 89.78}, "sites": [["Cr", "2i", 0.1749, 0.2182, 0.2169], ["Sb", "2i", 0.3908, 0.7561, 0.2576], ["O", "2i", 0.1538, 0.9646, 0.2217], ["O", "2i", 0.4576, 0.2745, 0.0381], ["F", "2i", 0.0178, 0.7084, 0.908], ["F", "2i", 0.1441, 0.559, 0.2579], ["F", "2i", 0.2218, 0.7774, 0.5394], ["F", "2i", 0.231, 0.2424, 0.4334], ["F", "2i", 0.3716, 0.0434, 0.755], ["F", "2i", 0.3998, 0.4466, 0.7076]], "relaxed_in": "r²SCAN+U+rVV10 (U = 1 eV on Cr)", "starting_structure": "a calculated one from the Open Quantum Materials Database"}, "ground_state": {"method": "r²SCAN+U+rVV10", "program": "dft", "energy_above_hull_meV_per_atom": 134, "magnetic_order": "antiferromagnetic"}, "notes_on_the_results": {"notes": ["They are fitted to E = −Σ J e·e over pairs of unit vectors, so a positive J favours parallel spins. There are 7 couplings, out to 5.7 Å, which take in those of longer bonds. Of the couplings, 2 are too small to tell from none, and taken as none. The fit misses the energies by 0.03 meV per spin, where those energies span 11 meV per spin.", "All of one atom's couplings add up to: Cr +10.9 meV. In such a sum each counts as positive where it favours this order. In the model, parallel spins lie 10 meV per spin above this order, with the structure held.", "In the model this order is stable against every small turn, so no spiral, canting or other order lies lower."]}, "run_times": {"this_property": ["r²SCAN+U+rVV10 single point, 18 runs (spin-polarised): from 12 s (20 atoms, 36 k-points) to 28 s (40 atoms, 24 k-points) on 16 vCPUs (AMD EPYC), summing to 5.6 min.", "UppASD, classical Heisenberg Monte Carlo temperature scan with the model's ground state and spin waves (4 spins and 12 couplings per cell, supercells of some thousands of spins): 28 s on 16 vCPUs (AMD EPYC).", "Together these used 97 vCPU-minutes."]}}